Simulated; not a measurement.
{"property": "core-level binding energies and their shifts (XPS)", "surface": "dried amorphous SiO₂, with strained, exposed Si and 1.4 free OH per nm²", "species": "CoCp(CO)2 (dicarbonyl(cyclopentadienyl)cobalt), adsorbed whole. Its Co is bonded to 1 Si of the surface.", "structure_from": "r²SCAN+rVV10 in our DFT code relaxed it, after a search with a learned potential. It's the lowest structure found in which the adsorbate stays whole, but the search also met a lower product of a reaction.", "series": ["Core levels after adsorption of CoCp(CO)2 on amorphous SiO₂, changing how the surface is ended"], "slab": "The slab was cut from a glass that the learned potential PET-MAD-S 1.6 quenched from the melt, and that r²SCAN+rVV10 relaxed to zero stress. Its lower part is held, and the cut bonds there are capped with H or OH. That potential chose which silanols to condense, and annealed the top, and r²SCAN+rVV10 then chose among several forms. Here its cell has 60 O, 29 Si, 13 H, Co and 7 C in all, on 1.45 nm², which makes 0.69 of the added species per nm². This is one patch of 1.5 nm² of one glass, whose sites differ from each other and from other patches'. It has strained small rings, and hollows about 5 Å deep. Its two silanols are a vicinal pair, with no hydrogen bond. One top Si is strongly flattened, and may be unusually reactive. The clean face is metastable, as a rearranged form of a slab of 95 atoms lies about 2.4 eV lower in r²SCAN+rVV10.", "definition": "A binding energy is the energy that takes one electron out of that atom's core shell, with the other electrons relaxed and the nuclei held, as in the main line of an X-ray photoelectron spectrum (XPS). It counts from the clean face's vacuum level, with the substrate's own lines held where they are on the clean face, as spectra are aligned in practice. A measured spectrum counts from the sample's Fermi level, and so lies several eV lower, so it's the distances between the lines here, the substrate's included, that compare with one. A shift is this line less the other, so that a positive one is a higher binding energy. Its initial-state part is the change in the depth of the shell's Kohn–Sham level without a hole, and its final-state part is the rest, which is negative where the hole is better screened. Satellites, multiplets and vibrations are left out.", "method": "Plane-wave PAW DFT in VASP 6.6.1, in r²SCAN, HSE06 and PBEsol, all on that one structure, with a cutoff of 450 eV, real-space projectors, Gaussian smearing of 0.05 eV, the Γ point, and the Coulomb kernel cut off across the vacuum. The PAW files are O, Si_GW, H, Co and C. Each energy is the difference of two self-consistent total energies, with and without the hole (ΔSCF). The hole is spherical and has no spin, and the rest of the core is frozen. The runs have no spin. The electron leaves the slab. Our own classical correction turns the thin slab, with a hole in every cell, into a thick solid with one hole. It treats the hole as a charge in a layered dielectric (after Komsa and Pasquarello, Phys. Rev. Lett. 110, 095505, 2013), whose permittivity is the slab's own answer to a field in r²SCAN. With a hole the bands' fillings are held, with few or no empty bands, so VASP's warnings of too few bands and of their order are expected. The energy is minimised until a step gains under 3 meV, or for at most 16 steps (twice, if those still gain over 30), in PBEsol from the ground state's orbitals, and then in each other functional from the last one's. That aims at the state which grows out of the ground state, though where the hole pulls an empty level down, electrons can drift into it. Charges are Bader's, from critic2, and count the hole's own. They're only a rough guide to a shift, since a hole makes its atom's basin swell, and the border between two atoms of one element moves easily. So a species' gain of Bader electrons overstates what the hole draws from the slab, most of all where its atom is bonded to the surface. A bond here is a distance within about 0.4 Å of the sum of two covalent radii.", "scale": "The calculation gives only differences, so each functional is made to match one measured line of each element, which no shift depends on: Co 2p3/2 at 778.06 eV from the Fermi level in CoTe₂ (as given by Shelke et al., 2025), with HSE06 made to match r²SCAN on CoCp(CO)2 gas instead; O 1s at 539.9 eV in H2O gas (as given by Ozaki et al., 2016); C 1s at 290.84 eV in CH4 gas (as given by Wang and Chong, 2025); Si 2p3/2 at 107.1 eV in SiH4 gas (our estimate from the 107.3 eV that Ozaki et al., 2016 give for Si 2p, which we take for the doublet's centre). ", "known_errors": "Our lab check was on OH, water and small molecules on oxides, half of them on TiO₂. r²SCAN missed 14 measured shifts between two lines of one element in one sample by 0.30 eV on average, or 11% of their mean size (HSE06 by 0.31 eV and PBEsol by 0.29 eV), and by 1.1 at most, and had the right sign in 14 of the 14 of 0.2 eV or more. It missed 4 distances between lines of unlike elements by 0.34 eV on average, or 0.16% (HSE06 by 0.26 eV and PBEsol by 0.53 eV), and by 0.5 at most. That met our own marks. It had no case like this one, with such a species on this sort of substrate, so these values' errors may be larger. A transition metal's own line in a compound is less sure: r²SCAN missed 6 measured shifts of Ti, Cr, Fe and Co between gases by 0.45 eV on average, or 18% (HSE06 by 0.30 eV). The scale of Co is set in a metallic crystal, and carries over to other materials less well. On such scales r²SCAN's binding energies of gases were off from measurements by -0.1 to +0.1 eV for Sn, -1.2 to -0.3 eV for Ti, -1.1 to -0.3 eV for Cr, +0.3 to +0.4 eV for Fe and +0.2 to +0.9 eV for Co (at most 0.3%), and no other element was tested. A distance between such a line and another element's has that error too, and shifts between like compounds should be surer. On the molecules by which we chose the PAW files, r²SCAN's shifts differed on average from those of all-electron PySCF, whose whole core relaxes, by 0.04 eV for Co (5%; 2 molecules; 0.17 eV in the final-state part alone), 0.03 eV for O (2%; 8 molecules; 0.05 eV in the final-state part alone), 0.05 eV for C (1%; 10 molecules; 0.03 eV in the final-state part alone) and 0.18 eV for Si (7%; 6 molecules; 0.11 eV in the final-state part alone). In tests on a few insulators and semiconductors, a line moved by 0.03 eV on average and 0.16 at most with the holes twice as far apart, at the same coverage (21 holes, in PBEsol); by 0.03 eV on average and 0.10 at most with a thicker slab (9 holes, in PBEsol); by 0.01 eV on average and 0.08 at most with a finer k-mesh (15 holes, in PBEsol); by 0.03 eV on average and 0.13 at most with a cutoff of 600 eV and exact projectors (9 holes, in r²SCAN). Between our thin slabs of one compound, the distance of the substrate's own lines from each other varies by up to about 0.4 eV (0.7 in SrTiO₃). No shift of a surface species from a free molecule was checked against measurements, and such a one also has the error of the face's vacuum level. The lines are for this coverage, and include the field of the species in the other cells. In three PBEsol tests outside metals, a quarter of the coverage moved a line by 0.14 to 0.37 eV, or 14 to 27% of the species' change to the vacuum level. A line also depends on its structure: bonds 0.02 Å shorter moved one molecule's Hf 4f by 0.22 eV.", "substrate": {"about": "Its own lines are of a hole on one atom near the clean slab's middle, which is only 5 Å under its outermost atoms, moved by their initial-state shifts to the mean of that element's atoms there.", "binding_energy_eV": {"Si 2p3/2": {"r²SCAN": 108.81, "HSE06": 108.85, "PBEsol": 108.57}, "O 1s": {"r²SCAN": 538.17, "HSE06": 538.16, "PBEsol": 538.18}}, "standard_deviation_of_those_atoms'_levels_in_r²SCAN_eV": {"Si": 0.18, "O": 0.16}, "electronic_permittivity_in_the_slab's_middle_in_r²SCAN": 2.3, "change_of_the_vacuum_level_from_the_clean_face's_in_r²SCAN_eV": -1.08}, "lines": [{"line": "Co 2p3/2", "atom": "Co1", "which_is": "Co in CoCp(CO)2, bonded to 7 C, and to Si of the surface", "atoms_like_it_with_itself": 1, "bond_lengths_ang": {"C": "1.73 to 2.11", "surface Si": [2.62]}, "height_over_the_clean_face's_outermost_heavy_atom_ang": 1.0, "binding_energy_eV": {"r²SCAN": 787.62, "HSE06": 787.65, "PBEsol": 787.47}, "shifts": [{"from": "free CoCp(CO)2's Co bonded to 7 C", "eV": {"r²SCAN": 1.14, "HSE06": 1.18, "PBEsol": 1.04}, "initial-state_part_in_r²SCAN_eV": 2.11, "final-state_part_in_r²SCAN_eV": -0.97}], "in_r²SCAN": {"bader_charge_without_and_with_the_hole_e": [0.47, 0.39], "species'_gain_of_bader_electrons_with_the_hole": 0.23, "correction_for_the_hole's_images_already_included_eV": 2.37}}, {"line": "O 1s", "atom": "O2", "which_is": "O in CoCp(CO)2, bonded to C", "atoms_like_it_with_itself": 2, "bond_lengths_ang": {"C": [1.14]}, "height_over_the_clean_face's_outermost_heavy_atom_ang": 0.3, "binding_energy_eV": {"r²SCAN": 540.12, "HSE06": 540.24, "PBEsol": 540.05}, "shifts": [{"from": "the substrate's own line", "eV": {"r²SCAN": 1.95, "HSE06": 2.08, "PBEsol": 1.88}, "initial-state_part_in_r²SCAN_eV": 2.56, "final-state_part_in_r²SCAN_eV": -0.61}, {"from": "free CoCp(CO)2's O bonded to C", "eV": {"r²SCAN": 1.09, "HSE06": 1.13, "PBEsol": 0.97}, "initial-state_part_in_r²SCAN_eV": 1.76, "final-state_part_in_r²SCAN_eV": -0.67}], "in_r²SCAN": {"bader_charge_without_and_with_the_hole_e": [-1.13, -0.67], "species'_gain_of_bader_electrons_with_the_hole": 0.17, "correction_for_the_hole's_images_already_included_eV": 2.37}}, {"line": "C 1s", "atom": "C3", "which_is": "C in CoCp(CO)2, bonded to H, 2 C and Co", "atoms_like_it_with_itself": 5, "bond_lengths_ang": {"H": [1.08], "C": [1.4, 1.44], "Co": [2.11]}, "height_over_the_clean_face's_outermost_heavy_atom_ang": 1.9, "binding_energy_eV": {"r²SCAN": 291.74, "HSE06": 291.73, "PBEsol": 291.77}, "shifts": [{"from": "free CoCp(CO)2's C bonded to H, 2 C and Co (the one at 290.84 eV in r²SCAN, 1.40, 1.44 and 2.09 Å from its heavy neighbours)", "eV": {"r²SCAN": 0.9, "HSE06": 0.92, "PBEsol": 0.82}, "initial-state_part_in_r²SCAN_eV": 1.65, "final-state_part_in_r²SCAN_eV": -0.75}], "in_r²SCAN": {"bader_charge_without_and_with_the_hole_e": [-0.05, -1.23], "species'_gain_of_bader_electrons_with_the_hole": 0.18, "range_of_the_like_atoms'_initial-state_shifts_from_this_one_eV": [-0.2, 0.06], "correction_for_the_hole's_images_already_included_eV": 2.44}}, {"line": "C 1s", "atom": "C4", "which_is": "C in CoCp(CO)2, bonded to O and Co", "atoms_like_it_with_itself": 2, "bond_lengths_ang": {"O": [1.14], "Co": [1.74]}, "height_over_the_clean_face's_outermost_heavy_atom_ang": 0.6, "doubt": "Its energy was slow to settle, probably as electrons drifted into a level that the hole pulls down. So every functional's value may include some or all of that transfer, and a measured line may be split, or lie higher. ", "binding_energy_eV": {"r²SCAN": 293.99, "HSE06": 294.45, "PBEsol": 293.93}, "shifts": [{"from": "free CoCp(CO)2's C bonded to O and Co", "eV": {"r²SCAN": 1.17, "HSE06": 1.22, "PBEsol": 1.06}, "initial-state_part_in_r²SCAN_eV": 1.82, "final-state_part_in_r²SCAN_eV": -0.65}], "in_r²SCAN": {"bader_charge_without_and_with_the_hole_e": [1.04, 0.47], "species'_gain_of_bader_electrons_with_the_hole": 0.19, "correction_for_the_hole's_images_already_included_eV": 2.38}}, {"line": "Si 2p3/2", "atom": "Si5", "which_is": "surface Si bonded to 4 O, and to Co of the species", "atoms_like_it_with_itself": 1, "bond_lengths_ang": {"O": [1.7, 1.72, 1.72, 1.73], "species Co": [2.62]}, "height_over_the_clean_face's_outermost_heavy_atom_ang": -1.5, "binding_energy_eV": {"r²SCAN": 108.89, "HSE06": 109.04, "PBEsol": 108.71}, "shifts": [{"from": "the substrate's own line", "eV": {"r²SCAN": 0.08, "HSE06": 0.19, "PBEsol": 0.14}, "initial-state_part_in_r²SCAN_eV": 0.9, "final-state_part_in_r²SCAN_eV": -0.82}], "in_r²SCAN": {"bader_charge_without_and_with_the_hole_e": [2.99, 2.81], "correction_for_the_hole's_images_already_included_eV": 2.25}}], "agreement_of_the_functionals": {"shifts_whose_sign_they_agree_on": 5, "shifts_whose_sign_they_disagree_on": 0, "other_shifts_within_0.1_eV_of_zero_in_one_or_more": 1, "their_mean_span": "0.14 eV, or 14% of the shifts' mean size"}, "clean_face's_top_atoms'_binding_energies_in_r²SCAN_eV": ["O bonded to H and Si, 0.3 Å deep: 538.64", "Si bonded to 4 O, 1.1 Å deep: 109.34", "O bonded to 2 Si, 1.6 Å deep: 537.91"], "structure": {"about": "In Å, with z along the outward normal. The atoms with lines are numbered, and the rest of the species and the slab's nearest atoms follow.", "cell_ang": [[12.048, 0.0, 0.0], [-0.184, 12.041, 0.0], [0.0, 0.0, 24.0]], "atoms": ["Co1 0.00 0.00 0.00", "O2 -0.78 -2.70 -0.61", "C3 1.84 -0.22 1.00", "C4 -0.44 -1.63 -0.40", "Si5 -0.88 0.53 -2.41", "C 1.48 1.28 -0.74", "C 0.88 1.80 0.45", "C 1.14 0.88 1.53", "C 2.03 0.02 -0.41", "H 1.50 1.75 -1.71", "H 0.33 2.72 0.53", "H 0.81 1.00 2.54", "H 2.15 -1.10 1.53", "H 2.53 -0.65 -1.09", "C -1.61 0.39 0.50", "O -2.66 0.62 0.87", "O 0.04 1.54 -3.41", "O -1.56 1.97 -1.76", "O -2.40 -0.29 -2.37", "O 0.10 -0.81 -2.89", "H -2.52 -4.31 -1.20", "H 1.75 -7.62 -1.02", "O 4.40 -2.43 -1.95", "O -2.21 1.03 -4.90", "O 2.22 -2.47 -3.35", "Si -2.88 2.79 -2.19", "Si -4.00 0.10 -2.53", "Si 3.16 -3.43 -2.44", "Si 0.17 2.27 -4.83", "Si 1.25 -1.29 -3.94", "O 2.01 -4.19 -1.48", "O -2.81 -5.23 -1.23", "O 2.28 -0.10 -4.35", "O -4.10 1.65 -1.94", "O 4.78 -0.35 -3.56", "O -2.04 -1.60 -4.75", "O 2.07 -6.71 -0.97", "O -0.31 -5.88 -1.73", "O 1.53 3.14 -4.92", "Si -2.99 -0.37 -5.14"]}, "run_times": ["the ground state of a slab in VASP, in PBEsol and then r²SCAN and then HSE06, with its answer to a field (110 atoms): 1,342 s on 16 vCPUs (AMD EPYC).", "a core hole of a slab in VASP, in PBEsol and then r²SCAN and then HSE06, 5 runs (110 atoms): 796 to 904 s each on 16 vCPUs (AMD EPYC, Intel Xeon)."]}